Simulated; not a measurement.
{"formula": "LaNb(PO4)2(SO4)", "space_group": "Cc", "property": "lattice thermal conductivity", "of": {"temperature_K": 600}, "method": {"name": "the phonons' Boltzmann equation with three-phonon, four-phonon and isotope scattering, and wave-like tunnelling between branches, on forces from r²SCAN", "program": "The DFT code, phono3py 4.13 and FourPhonon 1.3, with our own scripts for the force constants", "known_error": "In our tests near 300 K, some in PBEsol, crystals that were too anharmonic for this method or had imaginary modes came out at 0.3 to 4 times the measured value."}, "notes": ["The crystal is taken as perfectly ordered, and any mixing of its elements on one kind of site, as in a solid solution, would usually lower the conductivity, and greatly if their masses differ widely.", "An element's sites are numbered in the order in which the structure lists them.", "Wavevectors q are in the reciprocal axes of the conventional cell.", "The remaining notes are on the crystal's structure and ground state.", "The gap in r²SCAN is typically 20 to 30% too narrow, by our tests."], "caution": "Some of these results are doubtful; see the notes after them.", "structure": {"cell": {"a": 15.672, "b": 9.022, "c": 9.307, "beta": 124.98}, "sites": [["La", "4a", -0.006, 0.2481, -0.0089], ["Nb", "4a", 0.2193, 0.2609, 0.6654], ["P", "4a", 0.1425, 0.4775, 0.8586], ["P", "4a", 0.4691, 0.345, 0.855], ["S", "4a", 0.2398, 0.0687, 0.3648], ["O", "4a", 0.0633, 0.4369, 0.2004], ["O", "4a", 0.0672, 0.2406, 0.5092], ["O", "4a", 0.1005, 0.3615, 0.9171], ["O", "4a", 0.1699, 0.1606, 0.2137], ["O", "4a", 0.216, 0.4124, 0.5152], ["O", "4a", 0.2172, 0.3983, 0.8187], ["O", "4a", 0.217, 0.092, 0.8142], ["O", "4a", 0.2229, 0.0914, 0.506], ["O", "4a", 0.3478, 0.097, 0.431], ["O", "4a", 0.3704, 0.2532, 0.8091], ["O", "4a", 0.4635, 0.5039, 0.4166], ["O", "4a", 0.4717, 0.3477, 0.6971]], "relaxed_in": "r²SCAN", "starting_structure": "a calculated one from the Materials Project"}, "values": {"conductivity_W_per_m_K": null}, "ground_state": {"method": "r²SCAN", "program": "dft", "energy_above_hull_meV_per_atom": 62, "magnetic_order": "none"}, "notes_on_the_results": {"notes": ["The conductivity isn't settled, since at 600 K the calculated widths of its phonons are on average 34.2% of their frequencies, counting none as over 100%, and we trust this perturbation theory only up to 8%. Without four-phonon scattering, whose calculated rates are unsure once they are so high, the mean width would be 10.9%. The fitted force constants give no imaginary phonon.", "The solution itself came to 1.13 W/(m K), as a mean over directions. That and the figures below may be far off, and count as no values. In our tests, crystals that were too anharmonic mostly came out at 0.4 to 0.9 times their measured conductivities, but CuI at 4 times. The force constants were fitted to the forces in 142 randomly displaced supercells, with Born charges found by perturbation theory with r²SCAN.", "By direction, the solution came to 1.14 W/(m K) along a, 1.06 along b and 1.14 along c, and its principal values are 1.06, 1.12 and 1.20. The lowest lies along b.", "The heat capacity is 2.25 MJ/(m³ K). In displacements as large as classical thermal motion's, the cubic forces are 19% of the harmonic ones. The strongest bonds set that figure, which says little of a loosely held atom. Over all the modes, most of which carry little heat, the phonons' widths are on average 34.2% of their frequencies, and would be 10.9% without four-phonon scattering. Four-phonon collisions make 48% of the scattering of those that carry the heat.", "Half of the heat is carried by phonons below 294 cm⁻¹, and nine tenths below 909, in a spectrum that reaches 1301 and whose widest gap runs from 651 to 805. Half is carried by free paths of over 0.19 nm, in modes that hold 8.6% of the heat capacity. Half is carried by phonons that are faster than 1.2 km/s, and half by those that live longer than 0.19 ps. These medians follow whichever modes still carry the heat, so more scattering can raise them.", "By frequency, in steps of 200 cm⁻¹ from zero, the shares of the heat are 26, 36, 17, 5, 12 and 4%, with 1% above 1200. By branch, counted from the lowest at each wavevector, the first 6 carry 5, 5, 1, 1, 1 and 0%, and the other 96 together 88%.", "These are the 8 modes with the largest shares of the heat on this mesh of 150 wavevectors, each with its number of equivalent wavevectors, its frequency, speed and lifetime, and their joint share: branch 2 at q = (1/3, 1/5, −1/5), ×4, 30 cm⁻¹, 3.3 km/s, 0.38 ps, 2.4%; branch 1 at q = (1/3, 0, −1/5), ×2, 23 cm⁻¹, 4.1 km/s, 0.28 ps, 1.5%; branch 1 at q = (0, 1/5, 0), ×2, 16 cm⁻¹, 2.1 km/s, 0.83 ps, 1.2%; branch 2 at q = (0, 1/5, 0), ×2, 30 cm⁻¹, 3.5 km/s, 0.27 ps, 1.1%; branch 2 at q = (1/3, 0, 0), ×2, 19 cm⁻¹, 2.3 km/s, 0.57 ps, 1.0%; branch 44 at q = (1/3, 1/5, −1/5), ×4, 294 cm⁻¹, 3.0 km/s, 0.20 ps, 0.7%; branch 40 at q = (1, 2/5, −2/5), ×4, 250 cm⁻¹, 3.0 km/s, 0.18 ps, 0.6%; branch 40 at q = (0, 2/5, 2/5), ×4, 247 cm⁻¹, 2.8 km/s, 0.20 ps, 0.6%. The modes nearest Γ also stand for the longer waves that the mesh misses, so their shares, and those of the lowest frequencies, depend on the mesh. The four-phonon rates are sampled at random, so the lifetime and share of a mode that is scattered mostly that way can be far off.", "It would be 12% higher without four-phonon scattering, the same with one isotope of each element, and the same by relaxation times. Tunnelling between modes gives 95% of it, or 1.1 W/(m K), which is left out of the shares of the heat above. In grains of 100 nm, whose walls scatter every phonon, it is 1.13 W/(m K), or 100% as much. That includes 1.1 W/(m K) of tunnelling, which was calculated again with the walls' scattering added to the modes' widths. Of the heat in those grains, tunnelling aside, half is carried below 294 cm⁻¹ and nine tenths below 909, and the lowest three branches carry 11%. With tunnelling, the conductivity within such a grain is 1.14 W/(m K) along a, 1.06 along b and 1.14 along c. Tunnelling isn't calculated again for the mean values without four-phonon scattering and with one isotope of each element, but is held at 1.1 W/(m K).", "By the fitted force constants, the lowest optical mode at Γ is 37 cm⁻¹, with 72% of its kinetic energy on O (23% on O9 and 18% on O4) and 24% on La; and the lowest mode of the waves that double the cell, at the zone-boundary point q = (1, 0, 0), is 12 cm⁻¹, with 61% of its kinetic energy on O (18% on O9 and 12% on O3) and 27% on La. Under 40 cm⁻¹ the fit can be off by tens of cm⁻¹, and can hide a weak instability. A mode can be low because its atoms are heavy, so these shares needn't show which atom is held most loosely.", "At 600 K its phonons are strongly damped. Heat then also shifts their frequencies, which is left out, and can change the value by a third or more. The widths and the four-phonon share may be too high, and the conductivity too low, since the crystal has stiff bonds, with phonons up to 1301 cm⁻¹, and where such bonds swing, as in a molecular ion, this method can overstate four-phonon scattering.", "In its harmonic spectrum, by frozen waves, a mode at Γ or on the zone's boundary is too soft, beside the calculation's noise, to be sure of its frequency or that it's real.", "The remaining notes are on the crystal's structure and ground state.", "The crystal's relaxation moved far from the starting structure."]}, "run_times": {"this_property": ["Drawing of randomly displaced supercells: 9 s on 4 vCPUs (AMD EPYC).", "r²SCAN single point, 146 runs: from 8 s (102 atoms, 2 k-points) to 1.7 min (136 atoms, 2×2×2 k-mesh) on 16 vCPUs, summing to 78 min.", "r²SCAN DFPT permittivity and Born charges with their ground state (34 atoms, 3×3×3 k-mesh, further k-points of its own for the field's response): 88 s on 16 vCPUs (Intel Xeon).", "phono3py and FourPhonon, phonon Boltzmann transport with three-phonon scattering and randomly sampled four-phonon processes, after a fit of force constants to given forces (34 atoms, 150 three-phonon q-points): 33 min on 32 vCPUs (AMD EPYC).", "Together these used 39 vCPU-hours."]}}